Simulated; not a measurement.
{"formula": "ErAsSe", "space_group": "Pnma", "property": "lattice thermal conductivity", "of": {"temperature_K": 300}, "method": {"name": "the phonons' Boltzmann equation with three-phonon, four-phonon and isotope scattering but none by electrons, and wave-like tunnelling between branches, on forces from r²SCAN", "program": "Our DFT code, phono3py 4.13 and FourPhonon 1.3, with our own scripts for the force constants", "known_error": "In our test of r²SCAN near 300 K on 44 crystals that are bonded in three dimensions, it lay typically 13% above single crystals' measured values and 50% above polycrystals', and one in ten was off by a factor of 2. None of those was a metal or a magnet, or held hydrogen."}, "notes": ["The crystal is taken as perfectly ordered, and any mixing of its elements on one kind of site, as in a solid solution, would usually lower the conductivity, and greatly if their masses differ widely.", "The conductivity is a mean over directions, for the perfect lattice as it is at 0 K, whether or not that survives to this temperature.", "The force constants were fitted to the forces in 118 randomly displaced supercells, without the long-range forces of Born charges, which need a gap.", "In r²SCAN the crystal has no gap, or one of under 0.1 eV. Heat that electrons carry, which is most of a good metal's, is left out, and so is their scattering of phonons. In our test, InAs, InSb and black phosphorus, whose calculated gaps are under 0.1 eV, came within 13% of their measured conductivities. Cu, TiC and θ-TaN came within 15% of the lattice's part in published calculations that have that scattering, but W was 4 times as high. Al was about 2 to 3.5 times as high as published even without it. TiN, HfN, TaC and NbC, which were checked for their high values, were 4 to 9 times as high as published lattice parts.", "The strongest bonds set the cubic forces' share, which says little of a loosely held atom.", "The carriers' medians are weighted by the heat that each mode carries, and that of the free path needn't be the product of the other two. These medians follow whichever modes still carry the heat, so more scattering can raise them.", "The carriers' speed along a direction is only its part that way, and the figures that name no direction are of the mean.", "Branches are counted from the lowest at each wavevector.", "The phonons' mesh has 765 wavevectors, and a listed mode's share of the heat is that of all its equivalent wavevectors together. The modes nearest Γ also stand for the longer waves that the mesh misses, so their shares, and those of the lowest frequencies, depend on the mesh.", "Tunnelling between branches is in the conductivity, and is left out of the shares of the heat and of the medians.", "The grains' walls are taken to scatter every phonon. The values by axis within one grain include tunnelling.", "The 4f levels of Er, which scatter phonons and hold heat in a real crystal, are left out.", "The heat capacity and the diffusivity too are the vibrations' alone.", "The supercells' electrons are smeared by 0.2 eV, which weakens any anomaly that comes from the Fermi surface.", "Wavevectors q are in the reciprocal axes of the conventional cell.", "Our tests of these vibrations against measurement had no crystal with a partly filled 4f shell in the core.", "The remaining notes are on the crystal's structure and ground state.", "Er is calculated as trivalent, with its 4f electrons held in the core, so their moment and levels are left out. Its PAW file is pslibrary's, regenerated with an added f projector that was set by agreement with VASP."], "caution": "Some of these results are doubtful; see the notes after them.", "structure": {"cell": {"a": 17.328, "b": 3.862, "c": 3.896}, "sites": [["Er", "4c", 0.1397, 0.25, 0.2353], ["As", "4c", 0.0016, 0.25, 0.7154], ["Se", "4c", 0.3124, 0.25, 0.2376]], "relaxed_in": "r²SCAN", "starting_structure": "a calculated one from the Materials Project"}, "values": {"conductivity_W_per_m_K": 5.6, "conductivity_by_axis_W_per_m_K": {"a": 2.4, "b": 7.7, "c": 6.8}, "isotopically_pure_conductivity_W_per_m_K": 5.8, "conductivity_in_100_nm_grains_W_per_m_K": 4.4, "conductivity_by_axis_within_one_100_nm_grain_W_per_m_K": {"a": 1.7, "b": 6.2, "c": 5.4}, "frequency_below_which_heat_is_carried_in_100_nm_grains_cm-1": {"50%": 89, "90%": 154}, "percent_of_heat_by_the_lowest_three_branches_in_100_nm_grains": 25, "lattice_thermal_diffusivity_mm2_per_s": 3.1, "isochoric_heat_capacity_MJ_per_m3_K": 1.83, "heat_carriers": {"median_free_path_nm": 17, "median_speed_km_per_s": 2.0, "median_lifetime_ps": 9.4, "percent_of_heat_capacity_that_carries_half_the_heat": 5.4}, "heat_carriers_along_the_best_direction": {"median_speed_km_per_s": 1.5, "median_lifetime_ps": 9.1, "percent_of_heat_capacity_that_carries_half_the_heat": 4.0}, "heat_carriers_along_the_worst_direction": {"median_speed_km_per_s": 1.5, "median_lifetime_ps": 12, "percent_of_heat_capacity_that_carries_half_the_heat": 0.53}, "frequency_below_which_heat_is_carried_cm-1": {"50%": 79, "90%": 144}, "percent_of_heat_by_frequency_cm-1": {"0 to 20": 5, "20 to 40": 16, "40 to 60": 15, "60 to 80": 15, "80 to 100": 13, "100 to 120": 17, "120 to 140": 7, "140 to 160": 3, "160 to 180": 3, "over 180": 4}, "percent_of_heat_by_branch": {"1": 10, "2": 11, "3": 10, "4": 5, "5": 10, "6": 4, "7 to 36": 50}, "modes_that_carry_the_most_heat": [{"branch": 3, "at": "q = (0, 0, 1/15)", "equivalent_wavevectors": 2, "frequency_cm-1": 24, "speed_km_per_s": 4.2, "lifetime_ps": 52, "percent_of_heat": 1.3}, {"branch": 3, "at": "q = (0, 1/17, 0)", "equivalent_wavevectors": 2, "frequency_cm-1": 23, "speed_km_per_s": 4.4, "lifetime_ps": 56, "percent_of_heat": 1.3}, {"branch": 5, "at": "q = (1/3, 1/17, 1/15)", "equivalent_wavevectors": 8, "frequency_cm-1": 42, "speed_km_per_s": 4.1, "lifetime_ps": 17, "percent_of_heat": 1.3}, {"branch": 5, "at": "q = (1/3, 1/17, 0)", "equivalent_wavevectors": 4, "frequency_cm-1": 33, "speed_km_per_s": 3.9, "lifetime_ps": 28, "percent_of_heat": 1.1}, {"branch": 3, "at": "q = (1/3, 0, 0)", "equivalent_wavevectors": 2, "frequency_cm-1": 27, "speed_km_per_s": 4.0, "lifetime_ps": 37, "percent_of_heat": 1.1}, {"branch": 5, "at": "q = (1/3, 0, 1/15)", "equivalent_wavevectors": 4, "frequency_cm-1": 35, "speed_km_per_s": 3.8, "lifetime_ps": 26, "percent_of_heat": 1.0}, {"branch": 1, "at": "q = (1/3, 1/17, 1/15)", "equivalent_wavevectors": 8, "frequency_cm-1": 24, "speed_km_per_s": 2.4, "lifetime_ps": 37, "percent_of_heat": 1.0}, {"branch": 2, "at": "q = (0, 1/17, 1/15)", "equivalent_wavevectors": 4, "frequency_cm-1": 19, "speed_km_per_s": 2.5, "lifetime_ps": 63, "percent_of_heat": 0.9}], "heat_capacity_weighted_anharmonic_linewidth_percent_of_frequency": 0.78, "cubic_forces_at_classical_thermal_displacements_percent_of_harmonic": 17, "four_phonon_percent_of_heat_carrying_phonons_scattering": 9, "tunnelling_percent_of_conductivity": 2}, "ground_state": {"method": "r²SCAN", "program": "our DFT code", "energy_above_hull_meV_per_atom": 0, "magnetic_order_without_4f_moments": "none"}, "notes_on_the_results": {"notes": ["The conductivity would be 12% higher without four-phonon scattering, and 4% lower in the relaxation-time approximation.", "Our own correction for the longest sound waves, which phono3py's mesh samples poorly, gives 6% of the conductivity.", "By the fitted force constants, the lowest optical mode at Γ is 38 cm⁻¹, moving the atoms mostly along b, with 68% of its kinetic energy on Er and 32% on Se; and the lowest mode of the waves that double the cell, at q = (1/2, 0, 0), is 22 cm⁻¹, moving the atoms mostly along b, with 54% of its kinetic energy on Er, 25% on Se and 21% on As. Under 40 cm⁻¹ the fit can be off by tens of cm⁻¹, and can hide a weak instability. A mode can be low because its atoms are heavy, so these shares needn't show which atom is held most loosely.", "A separate calculation of its harmonic spectrum, by frozen waves, found no imaginary mode at its own wavevectors.", "The remaining notes are on the crystal's structure and ground state.", "The ground state's bands, in r²SCAN, touch or overlap only slightly, and that functional can close a real gap."]}, "run_times": {"this_property": ["Drawing of randomly displaced supercells: 2 s on 4 vCPUs (Intel Xeon).", "Our DFT code, r²SCAN single point, 122 runs: from 26 s (36 atoms, 30 k-points) to 2.3 min (60 atoms, 42 k-points) on 16 vCPUs (AMD EPYC), summing to 2.4 h.", "phono3py and FourPhonon, phonon Boltzmann transport with three-phonon scattering and randomly sampled four-phonon processes, after a fit of force constants to given forces (12 atoms, 765 three-phonon q-points): 6.7 min on 16 vCPUs (AMD EPYC).", "Together these used 41 vCPU-hours."]}}